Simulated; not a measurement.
{"formula": "Ti4BN2", "space_group": "Cmcm", "property": "plasma frequency and Fermi velocity", "method": {"name": "r²SCAN", "program": "The DFT code and BoltzTraP2 26.3.1", "known_error": "In our tests on 28 metals, its plasma frequencies missed the measured ones by 13% in the median and were mostly too high, most of all in the magnets Fe and FeSn, at 1.7 and 2.6 times the measured."}, "notes": ["BoltzTraP2 interpolated the bands from 258 irreducible k-points. The sums over the Fermi surface are at 300 K, without spin–orbit coupling. The plasma frequency is Drude's, unscreened. All electrons are taken to have one mean free path λ, which isn't calculated. Correlations that make electrons heavier are left out."], "structure": {"cell": {"a": 3.047, "b": 9.879, "c": 10.212}, "sites": [["Ti", "4a", 0, 0, 0], ["Ti", "4c", 0, 0.4421, 0.25], ["Ti", "8f", 0, 0.2697, 0.6158], ["B", "4c", 0, 0.1064, 0.25], ["N", "8f", 0, 0.3642, 0.0632]], "relaxed_in": "r²SCAN", "starting_structure": "a calculated one from the Alexandria database"}, "values": {"plasma_frequency_eV": 2.85, "rms_fermi_velocity_1e5_m_per_s": 3.12, "resistivity_times_mean_free_path_1e-16_ohm_m2": 20.5, "lowest_plasma_frequency_eV": 2.52, "highest_plasma_frequency_eV": 3.29, "resistivity_times_mean_free_path_along_best_axis_1e-16_ohm_m2": 14.8, "resistivity_times_mean_free_path_along_worst_axis_1e-16_ohm_m2": 29.0}, "ground_state": {"method": "r²SCAN", "program": "dft", "energy_above_hull_meV_per_atom": 26, "magnetic_order": "none"}, "notes_on_the_results": {"notes": ["The plasma frequency is 3.29 eV along a, 2.68 along b and 2.52 along c, with a root mean square of 2.85.", "The resistivity times λ is 14.8 × 10⁻¹⁶ Ω m² along a, 22.6 along b and 29.0 along c, with a harmonic mean of 20.5."]}, "run_times": {"this_property": ["r²SCAN single point with band energies, 3 runs (14 atoms, 324 k-points): from 8 s (bands at 96 k-points) to 15 s (bands at 320 k-points) on 16 vCPUs (AMD EPYC), summing to 36 s.", "BoltzTraP2, band interpolation and Boltzmann transport, 2 runs (14 atoms, 8 bands): 3 s (96 irreducible k-points) and 3 s (258 irreducible k-points) on 4 vCPUs (AMD EPYC).", "Together these used 10 vCPU-minutes."]}}